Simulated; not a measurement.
{"formula": "ZrCuSi2", "space_group": "P4/nmm", "property": "vacancy", "of": {"defect": "Zr vacancy", "charge": 0}, "method": {"name": "r²SCAN supercell, relaxed in a fixed cell", "program": "dft", "known_error": "In 25 pure metals the vacancy's energy was 0.3 eV from the measured one on average and up to 1.1 eV off; no alloy or metallic compound was checked, and of magnetic compounds only two oxides, whose O vacancies were 0.3 and 0.9 eV too high."}, "notes": ["It is in a supercell of 64 atoms that repeats every 10.4 Å.", "In the compound the chemical potential of Zr is at most its element's, and wherever it is lower, the vacancy costs less by as much."], "structure": {"origin_choice": 2, "cell": {"a": 3.686, "c": 9.111}, "sites": [["Zr", "2c", 0.25, 0.25, 0.2652], ["Cu", "2a", 0.75, 0.25, 0], ["Si", "2b", 0.75, 0.25, 0.5], ["Si", "2c", 0.25, 0.25, 0.8342]], "relaxed_in": "r²SCAN", "starting_structure": "a calculated one from the Materials Project"}, "values": {"formation_energy_with_its_atom_put_in_its_element_eV": 4.98, "the_same_with_no_atom_moved_eV": 5.19, "element_as": "ω-Zr (space group P6/mmm, lower in r²SCAN than its usual form)", "change_of_net_moment_muB": 0.0}, "ground_state": {"method": "r²SCAN", "program": "dft", "energy_above_hull_meV_per_atom": 23, "magnetic_order": "none"}, "notes_on_the_results": {"notes": ["Relaxing moves the nearest atoms: 8 Si by 0.08 Å inwards on average; 4 Cu by 0.02 Å inwards.", "A learned potential (PET-OMat) gave DFT its first guess, and found no other low minimum by pushing the atoms around this vacancy."]}, "run_times": {"this_property": ["The learned potential PET-OMat, relaxations of a supercell with a vacancy (63 atoms, 1 defect position): 26 s on 16 vCPUs (Intel Xeon).", "r²SCAN relaxation in a fixed cell, 2 runs (16 k-points): 20 s (64 atoms, 4 steps) and 28 s (63 atoms, 5 steps) on 16 vCPUs (AMD EPYC).", "r²SCAN single point, 4 runs (63 atoms): from 18 s (16 k-points) to 90 s (144 k-points) on 16 vCPUs (AMD EPYC), summing to 3.0 min.", "r²SCAN single point, 2 runs (8 atoms): 7 s (128 k-points) and 14 s (1,152 k-points) on 4 vCPUs (AMD EPYC).", "Together these used 69 vCPU-minutes.", "Its runs, timed or not, include those on the perfect crystal, but not any shared ones behind its element's energy."]}}